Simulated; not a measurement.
{"material": "amorphous SiO₂/largely crystalline HfO₂ with an oxide layer of 75% Sc and 25% Be", "family": "dipole layers between amorphous silica and largely crystalline hafnia", "design": {"dopant": "Be", "codopant": "Sc", "share": 75}, "added_cations_1e14_per_cm2": {"Be": 1.81, "Sc": 5.44}, "method": "Learned potentials made this structure. NEP89 quenched the two films, and PET-MAD relaxed them, and then, with every mass set to 25 u, melted the middle of the stack at 5000 K, held it at 3200 K for 4.5 ps, cooled it to 1400 K in 9 ps and then to 100 K, and relaxed it. r²SCAN at 500 eV (PAW, Γ point, dipole correction) then relaxed it for up to 12 steps, towards 0.12 eV/Å. Atoms tagged 0 stayed where the potentials put them, and those tagged 2 moved as one body. The undoped stacks' and crystalline oxides' values were calculated beforehand in the DFT code, with the same PAW files. A threshold shift is the vacuum step of a blank, which is the same stack with a layer of HfO₂, less this stack's.", "check_against_measurements": "This method missed its check: for six elements, differences between mean shifts were 0.32 V off, where 0.25 was allowed and predicting no change gives 0.44. That supports a large change's direction, and not its size. The other quantities are unchecked. No measured shift was compared for Be. Measured with Sc alone, in other stacks: −0.05 V for a whole film of its oxide, with fixed charge taken out (Adachi et al., ECS Transactions 11(4), 157, 2007).", "limits": "There is no silicon channel, gate metal or fixed charge, and the layer was put at the interface by hand. The potentials have no explicit long-range electrostatics. PET-MAD's energies favour large dipoles more than r²SCAN's do, so it probably exaggerates differences between layers. The slab's free faces can set its gap. The melt's height is fixed by an assumed volume for each oxide, which the added thickness mostly repeats.", "note": "This is one small glass. Its step scatters from glass to glass by 0.6 to 1.2 V, depending on the layer, so only the mean of many is a prediction. A state's shares are as the DFT code divides it among the atoms, and another division would give other shares.", "zero_of_the_shifts": "The blank only adds HfO₂ to HfO₂, which should shift nothing, yet its vacuum step lies 0.26 ± 0.05 V from that of the stack with no layer, for an unknown cause. So the zero of these shifts is unsure by about that much, and those from the blank were mostly more negative than the measured ones. This layer's mean shift is negative from the blank and positive from the stack with no layer, so the calculation doesn't show which way it moves a threshold.", "threshold_shift_of_all_cells_V": {"mean": -0.103, "standard_error": 0.061, "cells": 128, "mean_from_the_stack_with_no_layer": 0.162}, "r2SCAN": {"vacuum_step_hafnia_less_silica_eV": -1.617, "slab_gap_eV": 3.992, "highest_filled_state_shares": {"Si": 0.01, "O": 0.93, "Hf": 0.01, "Sc": 0.05, "Be": 0.0}, "lowest_empty_state_shares": {"Si": 0.0, "O": 0.44, "Hf": 0.53, "Sc": 0.03, "Be": 0.0}, "threshold_shift_V": 0.074, "largest_force_left_eV_per_angstrom": 0.094, "dopants": {"Be": {"effective_coordination_number": 3.46, "oxygen_bond_angstrom": 1.636, "share_of_its_oxygens_on_Si": 0.14, "share_of_its_oxygens_on_Hf": 1.0}, "Sc": {"effective_coordination_number": 4.48, "oxygen_bond_angstrom": 2.024, "share_of_its_oxygens_on_Si": 0.39, "share_of_its_oxygens_on_Hf": 0.61}}, "Si_O_Si_bridges": 43, "oxygens_on_one_Si": 10, "O_O_bonds": 0}, "structure_from_the_learned_potentials": {"cell_angstrom": [10.5, 10.5, 28.0], "elements": "Si O Si Si Si O O O O Si O O Si O O O O O Si O O Si O O Si Si O Si O Si O O O O Si O O Si O Si O O O Si Si O Si Si Si O Si O O O Si O O O O O O O O Si O O O O O Si O O Hf O Hf O O O O O O Hf O O O Hf Hf O Hf O O Hf Hf Hf O O Hf O Hf O O Hf Hf Hf O Hf O O O Hf O O Hf Hf Hf O O O O O O Hf O O Hf O O O O O O O O O O Hf O O Hf Hf O O O O O O Sc Sc Sc O Sc O Sc O O O Be Sc Be O O O O", "tags": "0000100111000100000111001101100111011011100001101100001110011011110010002212121222122121222221112111211221222211221221211221112222211111121111111111111111111111111", "positions_angstrom": [[8.664, 9.329, 6.106], [10.185, 8.838, 6.046], [7.684, 6.596, 5.96], [7.259, 2.282, 8.385], [7.638, 8.738, 11.508], [2.057, 10.131, 6.028], [5.978, 1.662, 7.592], [2.861, 6.125, 11.849], [3.463, 8.62, 11.894], [2.826, 2.4, 8.952], [9.453, 3.037, 5.113], [3.985, 9.291, 7.503], [4.941, 5.082, 6.133], [9.842, 9.712, 9.535], [10.035, 4.465, 7.362], [1.264, 8.725, 8.091], [8.048, 9.364, 7.626], [1.68, 3.224, 8.159], [7.469, 8.053, 8.426], [10.362, 6.068, 12.444], [3.564, 7.442, 9.534], [4.823, 1.999, 12.788], [6.226, 5.941, 5.616], [8.746, 0.332, 5.496], [5.257, 4.442, 9.105], [2.757, 7.455, 10.979], [8.416, 2.32, 7.27], [9.06, 0.455, 10.282], [4.165, 3.263, 9.136], [5.539, 1.998, 6.046], [4.389, 0.881, 5.776], [8.959, 4.308, 11.645], [1.201, 7.779, 10.51], [7.917, 1.334, 9.527], [3.386, 0.126, 6.817], [2.335, 2.124, 10.454], [0.378, 4.99, 9.792], [2.026, 5.938, 5.98], [8.268, 10.228, 11.485], [4.719, 9.588, 11.559], [6.791, 3.681, 9.052], [6.88, 1.986, 5.123], [7.811, 8.13, 5.358], [4.512, 8.522, 8.804], [0.859, 4.606, 8.276], [10.241, 1.459, 10.744], [1.301, 1.083, 11.124], [1.22, 8.806, 6.47], [0.014, 4.769, 11.362], [5.524, 5.226, 10.468], [9.922, 4.499, 5.733], [8.8, 5.603, 5.337], [1.813, 5.718, 7.581], [5.887, 7.891, 8.285], [9.966, 7.498, 13.184], [1.071, 3.848, 12.098], [8.486, 7.818, 12.544], [4.932, 5.23, 7.736], [3.539, 5.602, 5.514], [1.712, 10.235, 10.319], [5.496, 2.07, 14.27], [0.9, 5.006, 5.216], [4.837, 9.688, 9.934], [0.843, 9.084, 9.6], [7.769, 8.055, 10.02], [0.577, 8.592, 13.168], [4.967, 3.49, 5.822], [1.839, 7.519, 5.727], [9.46, 0.215, 14.412], [8.409, 1.913, 5.699], [7.998, 6.759, 7.574], [3.024, 1.074, 8.06], [6.182, 5.184, 21.361], [7.294, 3.434, 21.071], [4.208, 10.4, 18.749], [10.015, 10.432, 20.873], [2.01, 4.72, 14.779], [7.625, 1.685, 22.885], [7.012, 4.438, 13.387], [4.816, 1.682, 22.837], [10.014, 3.427, 20.869], [3.518, 10.431, 22.46], [3.283, 6.913, 16.679], [2.046, 10.431, 21.068], [7.296, 10.436, 21.072], [1.724, 8.347, 17.477], [0.931, 1.681, 21.35], [5.961, 5.318, 19.208], [0.932, 8.681, 21.353], [2.374, 8.682, 22.883], [2.373, 1.684, 22.876], [8.77, 3.432, 22.458], [0.932, 5.18, 21.351], [9.822, 3.122, 18.808], [5.966, 3.724, 17.236], [2.55, 10.336, 17.353], [6.183, 8.686, 21.359], [8.424, 7.263, 17.129], [7.416, 5.52, 17.539], [8.753, 4.71, 18.65], [4.766, 10.434, 20.877], [2.095, 5.093, 16.749], [8.905, 4.95, 13.862], [8.77, 10.434, 22.46], [7.627, 5.183, 22.887], [1.872, 1.82, 17.325], [10.068, 1.682, 22.83], [4.817, 5.183, 22.836], [2.045, 6.931, 21.069], [6.18, 1.685, 21.36], [3.532, 3.03, 13.025], [3.357, 1.737, 18.855], [3.519, 6.931, 22.461], [3.516, 3.431, 22.46], [9.908, 0.025, 18.771], [10.013, 6.93, 20.869], [4.816, 8.681, 22.833], [0.597, 8.908, 19.066], [2.373, 5.181, 22.882], [0.85, 3.748, 17.652], [5.801, 1.743, 19.198], [8.772, 6.932, 22.461], [7.626, 8.688, 22.887], [0.784, 1.573, 19.306], [4.502, 3.469, 18.644], [3.271, 3.293, 16.911], [4.765, 6.932, 20.876], [10.068, 5.18, 22.826], [4.765, 3.432, 20.878], [2.045, 3.433, 21.065], [10.068, 8.677, 22.829], [0.695, 6.562, 17.049], [8.228, 10.076, 17.753], [5.988, 8.506, 19.198], [10.179, 1.437, 17.27], [4.534, 6.863, 18.788], [3.325, 5.205, 18.665], [7.294, 6.935, 21.077], [7.064, 1.285, 17.708], [6.183, 3.675, 15.162], [5.744, 6.876, 17.024], [7.876, 4.855, 15.701], [1.404, 0.989, 12.729], [8.485, 1.673, 19.146], [9.602, 6.822, 14.665], [9.958, 3.41, 14.312], [0.735, 10.14, 14.377], [1.494, 2.816, 13.725], [9.471, 1.785, 15.397], [5.625, 10.356, 17.289], [3.377, 5.024, 13.351], [0.364, 8.894, 16.137], [6.928, 8.624, 17.466], [1.352, 1.55, 15.346], [7.575, 2.158, 16.013], [3.357, 8.508, 18.905], [4.624, 6.408, 16.015], [6.922, 4.081, 11.344], [9.933, 7.364, 16.26], [6.114, 8.864, 12.032], [4.786, 5.29, 14.964], [5.84, 2.553, 11.681], [4.445, 0.472, 12.35]]}, "structure_after_r2SCAN": {"cell_angstrom": [10.5, 10.5, 28.0], "elements": "Si O Si Si Si O O O O Si O O Si O O O O O Si O O Si O O Si Si O Si O Si O O O O Si O O Si O Si O O O Si Si O Si Si Si O Si O O O Si O O O O O O O O Si O O O O O Si O O Hf O Hf O O O O O O Hf O O O Hf Hf O Hf O O Hf Hf Hf O O Hf O Hf O O Hf Hf Hf O Hf O O O Hf O O Hf Hf Hf O O O O O O Hf O O Hf O O O O O O O O O O Hf O O Hf Hf O O O O O O Sc Sc Sc O Sc O Sc O O O Be Sc Be O O O O", "tags": "0000100111000100000111001101100111011011100001101100001110011011110010002212121222122121222221112111211221222211221221211221112222211111121111111111111111111111111", "positions_angstrom": [[8.664, 9.329, 6.106], [10.185, 8.838, 6.046], [7.684, 6.596, 5.96], [7.259, 2.282, 8.385], [7.652, 8.731, 11.501], [2.057, 10.131, 6.028], [5.978, 1.662, 7.592], [2.794, 6.021, 11.698], [3.481, 8.49, 11.879], [2.832, 2.402, 8.936], [9.453, 3.037, 5.113], [3.985, 9.291, 7.503], [4.941, 5.082, 6.133], [9.825, 9.697, 9.541], [10.035, 4.465, 7.362], [1.264, 8.725, 8.091], [8.048, 9.364, 7.626], [1.68, 3.224, 8.159], [7.469, 8.053, 8.426], [10.307, 5.97, 12.389], [3.54, 7.43, 9.481], [4.795, 1.89, 12.698], [6.226, 5.941, 5.616], [8.746, 0.332, 5.496], [5.248, 4.438, 9.099], [2.723, 7.398, 10.916], [8.416, 2.32, 7.27], [9.053, 0.451, 10.273], [4.172, 3.252, 9.114], [5.539, 1.998, 6.046], [4.389, 0.881, 5.776], [8.96, 4.187, 11.576], [1.165, 7.751, 10.487], [7.92, 1.36, 9.537], [3.386, 0.126, 6.817], [2.352, 2.092, 10.429], [0.369, 4.994, 9.772], [2.026, 5.938, 5.98], [8.217, 10.243, 11.456], [4.719, 9.485, 11.563], [6.791, 3.694, 9.016], [6.88, 1.986, 5.123], [7.811, 8.13, 5.358], [4.512, 8.522, 8.804], [0.859, 4.606, 8.276], [10.255, 1.435, 10.715], [1.316, 1.044, 11.067], [1.22, 8.806, 6.47], [0.003, 4.687, 11.316], [5.511, 5.163, 10.495], [9.922, 4.499, 5.733], [8.8, 5.603, 5.337], [1.813, 5.718, 7.581], [5.887, 7.891, 8.285], [9.992, 7.4, 13.15], [1.08, 3.777, 12.029], [8.557, 7.844, 12.505], [4.932, 5.23, 7.736], [3.539, 5.602, 5.514], [1.727, 10.195, 10.278], [5.448, 1.933, 14.184], [0.9, 5.006, 5.216], [4.851, 9.649, 9.952], [0.823, 9.062, 9.587], [7.772, 8.043, 10.017], [0.714, 8.371, 13.176], [4.967, 3.49, 5.822], [1.839, 7.519, 5.727], [9.521, 0.04, 14.137], [8.409, 1.913, 5.699], [7.998, 6.759, 7.574], [3.024, 1.074, 8.06], [6.104, 5.002, 21.117], [7.215, 3.252, 20.826], [4.158, 10.254, 18.524], [9.937, 10.25, 20.629], [2.004, 4.608, 14.632], [7.546, 1.503, 22.64], [7.022, 4.284, 13.292], [4.737, 1.499, 22.592], [9.936, 3.245, 20.625], [3.439, 10.249, 22.215], [3.264, 6.766, 16.5], [1.967, 10.248, 20.823], [7.217, 10.254, 20.827], [1.681, 8.207, 17.315], [0.852, 1.499, 21.106], [5.905, 5.158, 18.967], [0.854, 8.499, 21.108], [2.295, 8.5, 22.638], [2.294, 1.502, 22.632], [8.691, 3.249, 22.213], [0.854, 4.998, 21.107], [9.75, 2.942, 18.567], [5.978, 3.417, 17.101], [2.52, 10.18, 17.133], [6.104, 8.503, 21.115], [8.391, 7.157, 17.011], [7.419, 5.422, 17.408], [8.753, 4.582, 18.48], [4.688, 10.252, 20.632], [2.059, 4.954, 16.6], [8.901, 4.834, 13.787], [8.691, 10.252, 22.215], [7.548, 5.0, 22.643], [1.82, 1.669, 17.149], [9.989, 1.5, 22.585], [4.738, 5.001, 22.591], [1.966, 6.749, 20.825], [6.101, 1.502, 21.116], [3.527, 2.937, 12.909], [3.275, 1.579, 18.68], [3.44, 6.748, 22.217], [3.437, 3.249, 22.216], [9.821, -0.163, 18.489], [9.934, 6.748, 20.625], [4.738, 8.499, 22.588], [0.544, 8.748, 18.886], [2.294, 4.999, 22.637], [0.814, 3.595, 17.47], [5.703, 1.518, 18.981], [8.694, 6.75, 22.216], [7.548, 8.506, 22.642], [0.693, 1.38, 19.068], [4.438, 3.287, 18.44], [3.233, 3.136, 16.718], [4.686, 6.75, 20.632], [9.989, 4.998, 22.582], [4.686, 3.25, 20.633], [1.966, 3.251, 20.82], [9.99, 8.495, 22.584], [0.661, 6.434, 16.887], [8.138, 9.963, 17.453], [5.931, 8.347, 18.952], [10.125, 1.291, 17.035], [4.479, 6.716, 18.547], [3.274, 5.044, 18.468], [7.216, 6.753, 20.832], [6.962, 1.181, 17.445], [6.162, 3.54, 15.026], [5.72, 6.728, 16.797], [7.849, 4.728, 15.598], [1.435, 0.899, 12.657], [8.392, 1.514, 18.872], [9.566, 6.714, 14.603], [9.967, 3.306, 14.23], [0.804, 10.021, 14.25], [1.497, 2.731, 13.65], [9.435, 1.601, 15.154], [5.544, 10.218, 17.037], [3.353, 4.923, 13.184], [0.246, 8.825, 16.092], [6.836, 8.508, 17.202], [1.326, 1.402, 15.19], [7.575, 2.005, 15.75], [3.305, 8.356, 18.717], [4.595, 6.273, 15.809], [6.921, 3.949, 11.284], [9.876, 7.27, 16.168], [6.127, 8.79, 12.059], [4.765, 5.149, 14.783], [5.818, 2.414, 11.584], [4.39, 0.357, 12.338]]}, "run_times": ["melt and quench of 2 cells with the learned potential PET-MAD, 64 runs (163 atoms): 2,626 to 5,977 s each on 4 vCPUs (AMD EPYC, Intel Xeon).", "r²SCAN relaxation, 128 runs (163 atoms): 97 to 1,027 s each on 16 vCPUs (AMD EPYC, Intel Xeon).", "HSE06 single point, 4 runs (163 atoms): 608 to 987 s each on 16 vCPUs (AMD EPYC, Intel Xeon)."]}